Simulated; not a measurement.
{"formula": "ScAlO3", "space_group": "Pnma", "property": "relaxed structure and formation energy", "method": {"name": "r²SCAN", "program": "dft", "known_error": "On oxides and halides in our tests, it missed measured formation enthalpies by 0.07 eV per atom and volumes by 1% on average. Its competing phases and elements may have used one too. Put on one zero, their energies agreed within 0.13 meV per atom in nine of ten, but about one magnetic run in fifty ended in another state."}, "notes": ["A learned potential took the relaxation's first steps, and DFT finished it. No distortion of lower symmetry was looked for, except any that an order of spins or orbitals brings, so the crystal may be unstable against one.", "The hull is built from a list of measured and predicted phases of these elements, in the same method. Most of those were relaxed by a learned potential and then loosely by DFT, which in a few left the potential's cell as it was.", "In our tests the cohesive energies of 22 transition metals missed by 0.4 eV per atom on average, and a compound carries its elements' errors in proportion.", "A label such as O1 counts that element's sites, in the structure's order.", "The formation energy is relative to hcp Sc (ferromagnetic in r²SCAN, unlike the real metal; the moments lower that metal by about 40 meV per Sc atom), fcc Al and O₂ molecules.", "The gap in r²SCAN is typically 20 to 30% too narrow, by our tests."], "values": {"formation_energy_eV_per_atom": -3.569, "energy_above_hull_meV_per_atom": 15, "cohesive_energy_eV_per_atom": 6.8, "band_gap_eV": 5.19, "gap_is_direct": false, "least_direct_gap_eV": 5.36, "density_g_per_cm3": 4.29, "volume_Å3_per_atom": 9.28, "magnetic_order": "none", "dimensions_of_bonding": 3, "is_polar": false, "nearest_neighbours_Å": {"Al–O": 1.88, "Sc–O": 2.06}, "neighbours": {"Sc": "8 O at 2.06 to 2.57 Å [1 more O at 3.01 Å]", "Al": "6 O (2 at 1.88 and 4 at 1.91 Å) [AlO₆ octahedron]", "O1": "2 Al at 1.91 Å and 2 Sc at 2.06 and 2.13 Å", "O2": "2 Al at 1.88 and 1.91 Å (143° apart) and 3 Sc (1 at 2.11, 1 at 2.31 and 1 at 2.57 Å)"}, "shortest_distances_of_other_pairs_Å": {"Sc–Al": 2.88, "Sc–Sc": 3.45, "Al–Al": 3.59}, "lowest_mixture_of_other_formulas": [{"formula": "Sc3AlO6", "space_group": "R-3", "share_of_atoms": 0.667, "formation_energy_eV_per_atom": -3.721, "structure_is_from": "Alexandria"}, {"formula": "Al2O3", "space_group": "R-3c", "share_of_atoms": 0.333, "formation_energy_eV_per_atom": -3.308, "structure_is_from": "the Materials Project"}], "energy_above_that_mixture_meV_per_atom": 15}, "measured": ["Measured at 293 K: a = 5.231 Å, b = 7.200 Å and c = 4.936 Å (Yamanaka et al., Journal of Mineralogical and Petrological Sciences 95, 182, 2000; COD 1544886). The relaxed volume is 0.1% smaller. In the measured cell, the relaxed fractional coordinates put every atom within 0.01 Å of its measured place.", "The measured bulk modulus is 218 GPa, from the unit cell's compression (quoted by Ardit, Journal of Physics and Chemistry of Solids, 2015).", "Measured: density 4.28 g/cm³ (perovskite).", "Measured: volume 9.30 Å³/atom (293 K, diffraction).", "Measured: volume 9.30 Å³/atom (diffraction)."], "structure": {"cell": {"a": 5.223, "b": 7.211, "c": 4.929}, "sites": [["Sc", "4c", 0.0695, 0.25, 0.4784], ["Al", "4a", 0, 0, 0], ["O", "4c", 0.4555, 0.25, 0.6208], ["O", "8d", 0.1947, 0.5617, 0.6915]], "relaxed_in": "r²SCAN", "before_relaxation": {"source": "a measured one from the Crystallography Open Database", "space_group": "Pnma", "cell": {"a": 5.231, "b": 7.2, "c": 4.936}, "sites": [["Sc", "4c", 0.0701, 0.25, 0.4794], ["Al", "4a", 0, 0, 0], ["O", "4c", 0.455, 0.25, 0.6201], ["O", "8d", 0.1941, 0.5611, 0.6909]]}}, "notes_on_the_results": {"notes": ["Through its 8 O, Sc shares faces with 2 Al, edges with 4 Sc and 4 Al, and corners with 6 Sc and 2 Al. Through its 6 O, Al shares faces with 2 Sc, edges with 4 Sc, and corners with 2 Sc and 6 Al (Al–O–Al 141 to 143°).", "Another structure of this formula, one built by analogy in space group P6_3/mmc, lies 9 meV per atom above the crystal.", "The relaxed crystal is itself among the listed phases, one from the Materials Project, and the Materials Project or the COD lists a sample in its space group.", "No moments survive from a start with parallel spins.", "The band gap is indirect, from Γ to a point near k = (0, 0, 0.43). The least direct gap lies at Γ. Here k is in the reciprocal axes of the conventional cell."]}, "run_times": {"relaxation_and_ground_state": ["r²SCAN single point, 2 runs (20 atoms): 8 s (216 k-points) and 9 s (72 k-points, spin-polarised) on 4 vCPUs (AMD EPYC).", "r²SCAN relaxation (20 atoms, 72 k-points, 5 steps): 8 s on 4 vCPUs (AMD EPYC 9R45).", "r²SCAN single point with band energies, 2 runs (20 atoms, 72 k-points): 10 s (bands at 30 k-points) and 27 s (bands at 91 k-points) on 4 vCPUs (Intel Xeon).", "Together these used 4.1 vCPU-minutes."]}}